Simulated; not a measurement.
{"formula": "NaSrCuS2", "space_group": "P2/c", "property": "spin–orbit splittings at the band edges", "method": {"name": "r²SCAN with spin–orbit coupling", "program": "dft", "known_error": "In our tests on 11 semiconductors with no atom heavier than tellurium, r²SCAN's split-off energies were typically 5% under the measured ones (in Carrier and Wei, arXiv:cond-mat/0403409), while its gaps are usually too narrow, and its spin splittings have had only one test against measurement (Sakano et al., arXiv:1205.3005)."}, "notes": ["The bands, and so the gap, were made self-consistent with spin–orbit coupling, with no atom moved.", "The crystal has an inversion, which with time reversal keeps every level twofold, so no band's spins are split.", "Coordinates of k are in the reciprocal axes of the conventional cell.", "The remaining notes are on the crystal's structure and ground state.", "r²SCAN puts Cu's and Ag's filled d levels too high, so such a compound's gap is typically 0.6 to 1.1 eV too narrow, and can close."], "structure": {"cell": {"a": 6.883, "b": 4.595, "c": 7.626, "beta": 103.11}, "sites": [["Na", "2e", 0, 0.4705, 0.25], ["Sr", "2f", 0.5, 0.7709, 0.25], ["Cu", "2a", 0, 0, 0], ["S", "4g", 0.2633, 0.2593, 0.0394]], "relaxed_in": "r²SCAN", "starting_structure": "a calculated one from the Alexandria database"}, "values": {"r²SCAN_gap_without_the_coupling_eV": 2.58, "r²SCAN_gap_with_the_coupling_eV": 2.56, "valence_top_at": "zone-boundary point k = (0.5, 0, 0)", "conduction_bottom_at": "Γ", "valence_spin_splitting_meV": 0, "valence_spin_splitting_coefficient_α_eV_Å": 0, "conduction_spin_splitting_meV": 0, "conduction_spin_splitting_coefficient_α_eV_Å": 0}, "ground_state": {"method": "r²SCAN", "program": "dft", "energy_above_hull_meV_per_atom": 61, "magnetic_order": "none"}, "notes_on_the_results": {"notes": ["Without the coupling, neither edge is a threefold level that lies clear of the other bands, so no split-off energy is given."]}, "run_times": {"this_property": ["r²SCAN+SOC single point with band energies (10 atoms, 36 k-points, with a search for the band edges over many further k-points): 8 s on 16 vCPUs (Intel Xeon)."]}}